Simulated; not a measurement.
{"formula": "Na2BeSe2", "space_group": "Ibam", "property": "band gap under pressure", "method": {"name": "r²SCAN, from cells of slightly less and more volume with the shape and atoms relaxed, at 0 K", "program": "dft", "known_error": "In our tests of r²SCAN on nine mostly stiff crystals without moments, the gap's dE/d ln V was on average 1.0 eV from the measured one and its dE/dP 7 meV per GPa, though a soft crystal's error per GPa can be many times that."}, "notes": ["The remaining notes are on the crystal's structure and ground state.", "The gap in r²SCAN is typically 20 to 30% too narrow, by our tests."], "values": {"gap_slope_with_pressure_meV_per_GPa": 162, "gap_slope_with_log_volume_eV": -5.55, "least_direct_gap_slope_with_log_volume_eV": -5.11, "hydrostatic_bulk_modulus_GPa": 34.3}, "structure": {"cell": {"a": 6.21, "b": 11.691, "c": 5.802}, "sites": [["Na", "8j", 0.1722, 0.3577, 0], ["Be", "4a", 0, 0, 0.25], ["Se", "8j", 0.1962, 0.1073, 0]], "relaxed_in": "r²SCAN", "starting_structure": "a calculated one, made by putting other elements into a structure from the Materials Project or the Crystallography Open Database and relaxing it with the learned potential PET-OMat"}, "ground_state": {"method": "r²SCAN", "program": "dft", "energy_above_hull_meV_per_atom": 0, "band_gap_eV": 3.51, "magnetic_order": "none"}, "notes_on_the_results": {"notes": ["With 2% less and more volume (steps of 0.02 in ln V), and the shape and atoms relaxed, the pressure changes by +0.72 and −0.65 GPa, which is a bulk modulus of 34.3 GPa. Each 1% of volume changes a by 0.40%, b by 0.30% and c by 0.31%.", "The r²SCAN gap changes by +113 meV when squeezed and by −109 meV when stretched, so dE/d ln V is −5.55 eV and dE/dP is 161.6 meV per GPa.", "The least direct gap changes by +103 meV when squeezed and by −101 meV when stretched, so its dE/d ln V is −5.11 eV and its dE/dP is 148.8 meV per GPa."]}, "run_times": {"this_property": ["r²SCAN relaxation in a fixed cell, 4 runs (10 atoms, 200 k-points): from 16 s (3 steps) to 41 s (4 steps) on 4 vCPUs, summing to 1.8 min.", "r²SCAN relaxation in a fixed cell, 2 runs (10 atoms, 200 k-points): 7 s (2 steps) and 7 s (1 step) on 16 vCPUs (Intel Xeon).", "r²SCAN single point with band energies, 3 runs (10 atoms, 48 k-points, bands at 37 k-points): 14 to 24 s each on 4 vCPUs (Intel Xeon), summing to 62 s.", "Together these used 15 vCPU-minutes."]}}